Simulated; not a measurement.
{"formula": "V6CoSi", "space_group": "Pm-3", "property": "plasma frequency and Fermi velocity", "method": {"name": "r²SCAN", "program": "The DFT code and BoltzTraP2 26.3.1", "known_error": "In our tests on 28 metals, its plasma frequencies missed the measured ones by 13% in the median and were mostly too high, most of all in the magnets Fe and FeSn, at 1.7 and 2.6 times the measured."}, "notes": ["BoltzTraP2 interpolated the bands from 8831 irreducible k-points. The sums over the Fermi surface are at 300 K, without spin–orbit coupling, averaged over magnetic domains. The plasma frequency is Drude's, unscreened. All electrons are taken to have one mean free path λ, which isn't calculated. Correlations that make electrons heavier are left out.", "These are the figures of the magnetic order that is given, and can change much with that order.", "The remaining notes are on the crystal's structure and ground state.", "r²SCAN puts the magnetic metals Cr, Fe and Co too low in energy beside many of their compounds, so one that has been made can seem unstable, most of all where that element is among its competing phases."], "caution": "The crystal's structure or ground state is in some doubt; see the notes after the results.", "values": {"plasma_frequency_eV": 2.55, "rms_fermi_velocity_1e5_m_per_s": 1.54, "resistivity_times_mean_free_path_1e-16_ohm_m2": 13.3}, "structure": {"cell": {"a": 4.649}, "sites": [["V", "6f", 0.2468, 0, 0.5], ["Co", "1a", 0, 0, 0], ["Si", "1b", 0.5, 0.5, 0.5]], "relaxed_in": "r²SCAN", "starting_structure": "a calculated one from the Open Quantum Materials Database"}, "ground_state": {"method": "r²SCAN", "program": "dft", "energy_above_hull_meV_per_atom": 30, "magnetic_order": "antiferromagnetic"}, "notes_on_the_results": {"notes": ["On their own k-mesh, these sums have 1.32 states per eV and atom at the Fermi level.", "The remaining notes are on the crystal's structure and ground state.", "DFT often gives a metal weak moments that the real one lacks, so this one's may not be real."]}, "run_times": {"this_property": ["r²SCAN single point with band energies, 39 runs (16 atoms, 432 k-points, spin-polarised): from 39 s (bands at 397 k-points) to 93 s (bands at 320 k-points) on 16 vCPUs, summing to 43 min.", "BoltzTraP2, band interpolation and Boltzmann transport, 4 runs (16 atoms, 24 bands): from 5 s (80 irreducible k-points) to 13 s (1,160 irreducible k-points) on 4 vCPUs (Intel Xeon), summing to 29 s.", "BoltzTraP2, band interpolation and Boltzmann transport, 2 runs (16 atoms, 24 bands): 41 s (3,172 irreducible k-points) and 4.6 min (8,831 irreducible k-points) on 32 vCPUs.", "Together these used 14 vCPU-hours."]}}